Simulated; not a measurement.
{"formula": "LaPd4In2Ga", "space_group": "R-3m", "property": "Bader charges", "method": {"name": "r²SCAN, with Bader's analysis of the density", "program": "our DFT code", "known_error": "In our tests on over 100 crystals, our DFT code's and VASP's mean charges of an element differed by 0.01 e in the median, and by about 0.3 e at most, in perchlorates, where our DFT code's match a calculation with all the electrons."}, "notes": ["Sites are numbered by element in the order of the structure's list, and are given only where an element's atoms differ by 0.05 e or more.", "A Bader charge is not an oxidation state: in a salt it's usually smaller, and in an alloy it also counts how the atoms share the space.", "Our own script averages the atoms' charges, and gives any maximum of the density on a bond between two like atoms of a non-metal or metalloid to those atoms.", "Electrons between the atoms, as in an electride, count as an atom's unless the density has a maximum there."], "values": {"mean_charges_e": {"La": 1.6, "Pd": -0.76, "In": 0.45, "Ga": 0.53}, "charges_of_unlike_sites_e": {"Pd1": -0.52, "Pd2": -1.0}, "mean_basin_volumes_Å3": {"La": 22.9, "Pd": 20.8, "In": 18.5, "Ga": 12.8}}, "structure": {"cell": {"a": 4.501, "c": 26.623}, "sites": [["La", "3a", 0, 0, 0], ["Pd", "6c", 0, 0, 0.137], ["Pd", "6c", 0, 0, 0.4043], ["In", "6c", 0, 0, 0.2419], ["Ga", "3b", 0, 0, 0.5]], "relaxed_in": "r²SCAN", "starting_structure": "a calculated one from the Alexandria database"}, "ground_state": {"method": "r²SCAN", "program": "our DFT code", "energy_above_hull_meV_per_atom": 83, "magnetic_order": "none"}, "run_times": {"this_property": ["Our DFT code, r²SCAN single point with Bader charges (8 atoms, 722 k-points): 22 s on 4 vCPUs (AMD EPYC)."]}}